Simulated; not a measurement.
{"formula": "VRuAs", "space_group": "Pnma", "property": "electric field gradients and quadrupole couplings", "method": {"name": "r²SCAN", "program": "dft", "known_error": "In our tests on 74 crystals, none a known magnet or with a U, 83 quadrupole couplings lay typically 10% from the measured ones, but small ones can be far off, and in four salts with nearly degenerate d orbitals Fe's Mössbauer splittings were mostly 1.6 to 3 times too large."}, "notes": ["The gradients are for atoms at rest. Vzz is the tensor's principal value of largest size. A coupling is the size of eQVzz/h, for the isotope's tabulated quadrupole moment Q (Stone, IAEA, INDC(NDS)-0833, 2021).", "The gradients are those of the magnetic state, whose order, uneven filling of the orbitals or slight distortion can give a site a gradient or an asymmetry that the structure's symmetry forbids. Where it makes a site's atoms differ, the largest is given. An NQR line leaves out the hyperfine field of that order, which would split it.", "The remaining notes are on the crystal's structure and ground state.", "r²SCAN can give a metal moments that are too large, or that the real one lacks, and can choose the wrong order.", "r²SCAN's large moments on V made several metals' volumes over 5% too large in our tests."], "caution": "Some of these results are doubtful; see the notes after them.", "values": {"sites": {"V": {"Vzz_1e21_V_per_m2": 2.33, "asymmetry": 0.77, "isotope": "51V", "quadrupole_coupling_size_MHz": 2.92, "highest_NQR_line_MHz": 0.587}, "Ru": {"Vzz_1e21_V_per_m2": -2.44, "asymmetry": 0.11, "isotope": "101Ru", "quadrupole_coupling_size_MHz": 27.1, "highest_NQR_line_MHz": 8.12}, "As": {"Vzz_1e21_V_per_m2": 5.37, "asymmetry": 0.77, "Vzz_axis": "at 78° to its shortest bond (to Ru)", "isotope": "75As", "quadrupole_coupling_size_MHz": 40.4, "highest_NQR_line_MHz": 22.1}}}, "structure": {"cell": {"a": 6.185, "b": 3.963, "c": 7.15}, "sites": [["V", "4c", 0.0243, 0.25, 0.1773], ["Ru", "4c", 0.1557, 0.25, 0.5543], ["As", "4c", 0.2665, 0.25, 0.8743]], "relaxed_in": "r²SCAN", "starting_structure": "a calculated one from the Open Quantum Materials Database"}, "ground_state": {"method": "r²SCAN", "program": "dft", "energy_above_hull_meV_per_atom": 18, "magnetic_order": "antiferromagnetic"}, "notes_on_the_results": {"notes": ["By Löwdin's projections, As's p orbital along the axis of Vzz holds 1.21 electrons, and the two across it 1.24 each on average. These counts move charge from anions to cations, so they compare only between sites with like neighbours, and to about 0.03 electron. In our tests an imbalance of under 0.2 electron followed the gradient poorly.", "At V and Ru, a coarser mesh of k-points may change the gradient by up to a quarter, or by 0.04 × 10²¹ V/m² where it is small.", "The remaining notes are on the crystal's structure and ground state.", "The crystal lies 18 meV per atom above another structure of this formula, one from OQMD in space group F-43m."]}, "run_times": {"this_property": ["r²SCAN single point with electric field gradients, 2 runs (12 atoms, spin-polarised): 44 s (540 k-points) and 1.7 min (1,092 k-points) on 16 vCPUs.", "r²SCAN single point (12 atoms, 540 k-points, spin-polarised): 71 s on 16 vCPUs (Intel Xeon).", "Together these used 57 vCPU-minutes."]}}